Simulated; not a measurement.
{"formula": "Na2ZnSnO4", "space_group": "P2/m", "property": "orbital make-up of the electronic states", "method": {"name": "r²SCAN, with Löwdin's projections of the states", "program": "our DFT code", "known_error": "In our tests on 61 crystals, our DFT code and VASP agreed within 0.05 eV on a centre and 1 point on a share nine times in ten, but another choice of orbitals often changes a share by 10 to 60% of itself, and typically moves a centre by 0.1 eV, or by 0.3 for an early metal's d and 0.7 for a metal's p."}, "notes": ["Our DFT code projects the states on free atoms' orbitals, made orthogonal by Löwdin's method, and our own script averages over energy, so counts and shares are approximate.", "A shell's centre is the mean energy of the middle 80% of its filled states, over all its element's atoms, and its marks are the means around their 10% and 90% points. Its count includes its share of the bonds, so a formally empty shell has one too.", "What a shell has below the lowest energy that is counted, as in the 2s bands of N, O and F, is left out, so its count can be short.", "In our tests against measurement (in arXiv:1505.05245 and arXiv:2007.11150), r²SCAN put the d states of Zn and Cd 1.6 to 3.2 eV too high.", "Energies are from the valence-band top, and states are counted down to −12 eV, or −17 for Zn 3d and Sn 5s. A shell may have gaps between its marks, so its centre is a mean and needn't be a level. Weight in a distant band can pull a mark far out, and the centre too.", "The shares of the highest filled and the lowest empty state are means over any states that are degenerate with them. Those within 0.3 eV can differ, since a flatter band nearby can outweigh that state.", "These states are calculated without spin–orbit coupling, which would split Sn 5p.", "The remaining notes are on the crystal's structure and ground state.", "The gap of an oxide of Zn, Cd, In or tetravalent Sn in r²SCAN is often half the real one."], "caution": "Some of these results are doubtful; see the notes after them.", "values": {"filled_shells": {"Zn 3d": {"electrons_per_atom": 10.0, "centre_eV": -4.42, "lower_mark_eV": -5.1, "upper_mark_eV": -2.5}, "Sn 5s": {"electrons_per_atom": 0.7, "centre_eV": -6.62, "lower_mark_eV": -7.5, "upper_mark_eV": -5.2}, "Sn 5p": {"electrons_per_atom": 0.9, "centre_eV": -4.16, "lower_mark_eV": -5.3, "upper_mark_eV": -2.5}, "O 2p": {"electrons_per_atom": 5.2, "centre_eV": -2.54, "lower_mark_eV": -5.3, "upper_mark_eV": -0.7}}, "shares_within_0.3_eV_of_the_valence_band_top_percent": {"O 2p": 82, "Zn 3d": 15, "the rest": 2}, "shares_within_0.3_eV_of_the_conduction_band_bottom_percent": {"Sn 5s": 15, "O 2p": 15, "the rest": 70}, "shares_of_the_highest_filled_state_percent": {"O 2p": 83, "Zn 3d": 15, "the rest": 1}, "shares_of_the_lowest_empty_state_percent": {"Sn 5s": 15, "O 2p": 11, "the rest": 74}}, "structure": {"cell": {"a": 5.413, "b": 3.136, "c": 5.677, "beta": 108.72}, "sites": [["Na", "1a", 0, 0, 0], ["Na", "1e", 0.5, 0.5, 0], ["Zn", "1f", 0, 0.5, 0.5], ["Sn", "1g", 0.5, 0, 0.5], ["O", "2m", 0.2464, 0, 0.7017], ["O", "2n", 0.2732, 0.5, 0.286]], "relaxed_in": "r²SCAN", "starting_structure": "a calculated one, made by putting other elements into a structure from the Materials Project or the Crystallography Open Database and relaxing it with the learned potential PET-OMat"}, "ground_state": {"method": "r²SCAN", "program": "our DFT code", "energy_above_hull_meV_per_atom": 32, "magnetic_order": "none"}, "notes_on_the_results": {"notes": ["The rest of the states lies in shells that aren't named, such as most elements' outer s, or in no orbital, as between the atoms. At the conduction-band bottom it is so large that the named shells are a poor description. Most metals' empty p shells aren't projected on, so their neighbours' counts and shares take in part of that weight."]}, "run_times": {"this_property": ["Our DFT code, r²SCAN single point with density of states (8 atoms, 200 k-points, 2,178-point k-mesh for the density of states): 15 s on 16 vCPUs (Intel Xeon)."]}}